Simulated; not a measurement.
{"formula": "Ca2FeIr3Si4", "space_group": "P-4m2", "property": "Mössbauer parameters", "of": {"nucleus": "193Ir"}, "method": {"name": "r²SCAN", "program": "dft", "known_error": "These runs use the DFT code's usual PAW data, as the ground state did."}, "notes": ["The hyperfine field rests on the calculated magnetic order, leaves out its orbital and dipolar parts, which can be as large, and isn't given as a value. It has hardly been tested at this nucleus, and may be several times off.", "Spin–orbit coupling is left out, which can move the gradients at and beside Ir. In our tests it moved some heavy elements' by next to nothing, and Bi's in Bi₂Se₃ by over half.", "The gradients are those of the magnetic state, whose order, uneven filling of the orbitals or slight distortion can give a site a gradient or an asymmetry that the structure's symmetry forbids.", "A range runs over a site's atoms, which the magnetic state makes differ.", "The remaining notes are on the crystal's structure and ground state.", "r²SCAN puts the magnetic metals Cr, Fe and Co too low in energy beside many of their compounds, so one that has been made can seem unstable, most of all where that element is among its competing phases.", "r²SCAN can give a metal moments that are too large, or that the real one lacks, and can choose the wrong order."], "caution": "The crystal's structure or ground state is in some doubt; see the notes after the results.", "values": {"sites": {"Ir1": {"isomer_shift_mm_per_s": 0.6, "quadrupole_splitting_mm_per_s": 2.37, "Vzz_1e21_V_per_m2": 15.2, "asymmetry": 0.28, "Vzz_axis": "along c", "contact_hyperfine_field_T": null}, "Ir2": {"isomer_shift_mm_per_s": {"from": 1.51, "to": 1.6}, "quadrupole_splitting_mm_per_s": {"from": -2.15, "to": -1.26}, "Vzz_1e21_V_per_m2": {"from": -13.9, "to": -7.9}, "asymmetry": {"from": 0.1, "to": 0.44}, "Vzz_axis": "along c (towards a neighbouring Si)", "contact_hyperfine_field_T": null}}, "mean_isomer_shift_mm_per_s": 1.24}, "structure": {"cell": {"a": 4.076, "c": 9.97}, "sites": [["Ca", "2g", 0, 0.5, 0.2486], ["Fe", "1a", 0, 0, 0], ["Ir", "1b", 0.5, 0.5, 0], ["Ir", "2g", 0, 0.5, 0.6285], ["Si", "1c", 0.5, 0.5, 0.5], ["Si", "1d", 0, 0, 0.5], ["Si", "2g", 0, 0.5, 0.8756]], "relaxed_in": "r²SCAN", "starting_structure": "a calculated one from the Alexandria database"}, "ground_state": {"method": "r²SCAN", "program": "dft", "energy_above_hull_meV_per_atom": 81, "magnetic_order": "antiferromagnetic"}, "notes_on_the_results": {"notes": ["The parameters are for atoms at rest. Velocities are for the γ ray of 73 keV. The splitting has the sign of eQVzz, for the ground level's tabulated quadrupole moment Q of +751 mb (Stone, IAEA, INDC(NDS)-0833, 2021). A site's number counts its element's sites in the structure's order.", "At Ir1 the calculation gives a contact hyperfine field of zero.", "At Ir2 the calculation gives a contact hyperfine field of size 0.0 to 16.1 T.", "By Löwdin's projections in the DFT code, Ir1's d orbitals hold 8.15 electrons, and dxy + dx²−y² − (dxz + dyz)/2 − dz² is −0.14, with z along the axis of Vzz; Ir2's d orbitals hold 8.19 electrons, and dxy + dx²−y² − (dxz + dyz)/2 − dz² is +0.03, with z along the axis of Vzz. These counts move charge from anions to cations, so they compare only between sites with like neighbours, and to about 0.03 electron. A positive imbalance makes Vzz more positive, but uneven p orbitals, which aren't counted, often outweigh it.", "The isomer shift is against Ir metal, from the density at the nucleus by a straight line that is fitted to the measured shifts of 7 sites. So few sites make the known error itself unsure, and five of them are complex ions, which we calculated in salts of our own choice.", "The remaining notes are on the crystal's structure and ground state.", "In its magnetic order, a distortion strains the crystal by up to 0.6% and shifts atoms by up to 0.02 Å, which is averaged out in the structure that is given."]}, "run_times": {"this_property": ["r²SCAN single point with electric field gradients (20 atoms, 600 k-points, spin-polarised): 5.3 min on 16 vCPUs (Intel Xeon).", "r²SCAN single point with electric field gradients on a coarser k-mesh as a check (20 atoms, 280 k-points, spin-polarised): 3.4 min on 16 vCPUs (Intel Xeon).", "r²SCAN single point (20 atoms, 280 k-points, spin-polarised): 2.6 min on 16 vCPUs (AMD EPYC).", "Together these used 3.0 vCPU-hours."]}}